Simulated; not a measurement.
{"formula": "K3CdPu2O9", "space_group": "Cm", "property": "magnetic ground state among collinear orders", "method": {"name": "r²SCAN+U (U = 1 eV on Pu)", "program": "dft", "known_error": "Our tests don't give its error for the magnetic order of a compound of Np or Pu, and it can choose the wrong order, or give one to a crystal that really has none."}, "notes": ["The moments are spins alone, and a site's is that within a sphere whose radius is about 0.4 of its atom's shortest bond.", "A label such as Pu2 counts that element's sites, in the structure's order.", "The values with spin–orbit coupling rest on a further run, with no atom moved and the spins started along c. All the others leave it out. A small change in an actinide's spin doesn't show that the coupling matters little.", "The moments on plutonium are the spins alone, without the orbital moment, which opposes the spin and is usually as large or larger. The real moments on plutonium, and their order, may be quite different, or they may vanish.", "With spin–orbit coupling a gap in r²SCAN+U is usually too narrow, so it needn't be nearer the real one than the gap without.", "With a U, an order of the f orbitals can distort a crystal far more than it really does."], "caution": "Some of these results are doubtful; see the notes after them.", "structure": {"cell": {"a": 10.375, "b": 5.955, "c": 7.349, "beta": 90.14}, "sites": [["K", "2a", 0, 0, 0], ["K", "2a", 0.3318, 0, 0.3106], ["K", "2a", 0.6661, 0, 0.652], ["Cd", "2a", 0.666, 0, 0.1558], ["Pu", "2a", 0.3327, 0, 0.8209], ["Pu", "2a", 0.9989, 0, 0.4861], ["O", "2a", 0.1737, 0, 0.6589], ["O", "2a", 0.4859, 0, 0.9735], ["O", "2a", 0.8417, 0, 0.3366], ["O", "4b", 0.0793, 0.2349, 0.3352], ["O", "4b", 0.2548, 0.2333, 0.972], ["O", "4b", 0.4154, 0.2463, 0.6597]], "relaxed_in": "r²SCAN+U (U = 1 eV on Pu)", "starting_structure": "a calculated one from the Alexandria database"}, "values": {"magnetic_order": "ferrimagnetic", "kind_of_order_is_decided_in_this_method": true, "net_moment_μB_per_formula_unit": 1.0, "magnetisation_T": 0.051, "site_moments_μB": {"Pu2": 2.12, "Pu1": -1.27, "O4": -0.11, "O5": 0.09, "O3": -0.12, "O2": 0.09}, "with_spin_orbit": {"sizes_of_spin_moments_μB": {"Pu": {"from": 1.16, "to": 1.92}}, "net_spin_moment_μB_per_formula_unit": 0.91}, "without_it_on_the_same_k_points": {"sizes_of_spin_moments_μB": {"Pu": {"from": 1.27, "to": 2.12}}, "net_spin_moment_μB_per_formula_unit": 1.0}, "list_of_orders": [{"order": "the ground state's order (spins opposed in all of the Pu1–Pu2 pairs at 4.23 Å, all at 4.26 Å, all at 5.97 Å and all at 6.01 Å)", "energy_meV_per_magnetic_atom": -34}, {"order": "spins opposed in all of the Pu1–Pu2 pairs at 4.23 Å, all at 4.26 Å, none at 5.97 Å and none at 6.01 Å", "energy_meV_per_magnetic_atom": -30}, {"order": "spins opposed in all of the Pu1–Pu2 pairs at 4.23 Å, none at 4.26 Å, all at 5.97 Å and none at 6.01 Å", "energy_meV_per_magnetic_atom": -28}, {"order": "spins opposed in all of the Pu1–Pu2 pairs at 4.23 Å, none at 4.26 Å, none at 5.97 Å and all at 6.01 Å", "energy_meV_per_magnetic_atom": -28}, {"order": "parallel spins", "energy_meV_per_magnetic_atom": 0}]}, "ground_state": {"method": "r²SCAN+U", "program": "dft", "energy_above_hull_meV_per_atom": 59}, "notes_on_the_results": {"notes": ["By their coarse meshes of k-points, the list's energies can be several meV off.", "The crystal's structure is within 0.1 Å of space group P-3m1.", "The crystal's relaxation began in space group P-3m1 with 15 atoms in the primitive cell, and didn't keep that symmetry.", "Spins are opposed in all of the Pu1–Pu2 pairs at 4.24 Å and in none of the Pu1–Pu1 pairs at 5.96 Å. The pairs that O bridges at over 140° are Pu–O–Pu at 4.24 Å (179°), all opposed.", "This is the lowest state found from 13 collinear starts. The list's distances and energies, per Pu, are from rougher runs with fewer k-points, on the structure relaxed from parallel spins. With the two compared states relaxed and with the full k-points, this state lies 35 meV per Pu below parallel spins. The list leaves out further states, from −24 up.", "The electrons with a U may settle in several states, and this is the lowest that a search found in this cell. The orbitals with a U have less symmetry than the starting structure, and the atoms were free to follow. A run that starts from free atoms' orbitals, with high parallel spins, ends instead in a metal. That lies 11 meV per atom above the lowest state that a search of the orbitals finds, with both on a starting guess that a learned potential had relaxed and DFT hadn't."]}}